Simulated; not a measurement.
{"formula": "DyCr2Si2", "space_group": "I4/mmm", "property": "electric field gradients and quadrupole couplings", "method": {"name": "r²SCAN", "program": "our DFT code", "known_error": "In our tests on 74 crystals, none a known magnet or with a U, 83 quadrupole couplings lay typically 10% from the measured ones, but small ones can be far off, and in four salts with nearly degenerate d orbitals Fe's Mössbauer splittings were mostly 1.6 to 3 times too large."}, "notes": ["The gradients are for atoms at rest. Vzz is the tensor's principal value of largest size. A coupling is the size of eQVzz/h, for the isotope's tabulated quadrupole moment Q (Stone, IAEA, INDC(NDS)-0833, 2021).", "The gradients are those of the magnetic state, whose order, uneven filling of the orbitals or slight distortion can give a site a gradient or an asymmetry that the structure's symmetry forbids. Where it makes a site's atoms differ, the largest is given. An NQR line leaves out the hyperfine field of that order, which would split it.", "In our tests on five metals of lanthanides with 4f in the core, each relaxed in both codes, our DFT code's and VASP's gradients at atoms other than the lanthanide and Pt differed by up to a quarter, and small ones and their asymmetries by more.", "Any hyperfine field from the 4f moments of Dy is left out.", "The remaining notes are on the crystal's structure and ground state.", "Dy is calculated as trivalent, with its 4f electrons held in the core, so their moment and levels are left out. Its PAW file is pslibrary's, regenerated with an added f projector that was set by agreement with VASP.", "r²SCAN can give a metal moments that are too large, or that the real one lacks, and can choose the wrong order.", "r²SCAN's large moments on Cr made several metals' volumes over 5% too large in our tests."], "caution": "Some of these results are doubtful; see the notes after them.", "structure": {"cell": {"a": 3.971, "c": 10.689}, "sites": [["Dy", "2a", 0, 0, 0], ["Cr", "4d", 0, 0.5, 0.25], ["Si", "4e", 0, 0, 0.3888]], "relaxed_in": "r²SCAN", "starting_structure": "a calculated one from the Materials Project"}, "values": {"sites": {"Dy": {"Vzz_1e21_V_per_m2": null}, "Cr": {"Vzz_1e21_V_per_m2": 2.06, "asymmetry": 0.0, "Vzz_axis": "along c", "isotope": "53Cr", "quadrupole_coupling_size_MHz": 7.47, "highest_NQR_line_MHz": 3.73}, "Si": {"Vzz_1e21_V_per_m2": 1.86, "asymmetry": 0.0}}}, "ground_state": {"method": "r²SCAN", "program": "our DFT code", "energy_above_hull_meV_per_atom": 0, "magnetic_order_without_4f_moments": "antiferromagnetic"}, "notes_on_the_results": {"notes": ["In 10²¹ V/m², Vzz comes out as −4.25 (asymmetry 0.00) at Dy. That isn't given as a value, since the 4f electrons are frozen as a round shell, which leaves out their own gradient.", "By Löwdin's projections, Cr's d orbitals hold 5.05 electrons, and dxy + dx²−y² − (dxz + dyz)/2 − dz² is +0.07, with z along the axis of Vzz. These counts move charge from anions to cations, so they compare only between sites with like neighbours, and to about 0.03 electron. A positive imbalance makes Vzz more positive, but uneven p orbitals, which aren't counted, often outweigh it.", "At Si, a coarser mesh of k-points may change the gradient by up to a quarter, or by 0.04 × 10²¹ V/m² where it is small."]}, "run_times": {"this_property": ["Our DFT code, r²SCAN single point with electric field gradients (5 atoms, 4,500 k-points, spin-polarised): 42 s on 16 vCPUs (AMD EPYC).", "Our DFT code, r²SCAN single point with electric field gradients (5 atoms, 2,048 k-points, spin-polarised): 59 s on 4 vCPUs (AMD EPYC).", "Our DFT code, r²SCAN single point (5 atoms, 972 k-points, spin-polarised): 40 s on 4 vCPUs (AMD EPYC).", "Together these used 18 vCPU-minutes."]}}